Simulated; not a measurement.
{"formula": "MoSi2", "space_group": "I4/mmm", "property": "dilute substitutional solute", "of": {"solute": "Ge"}, "method": {"name": "r²SCAN supercell, relaxed in a fixed cell and corrected for its strain", "program": "dft", "known_error": "In pure non-magnetic metals, plain r²SCAN missed 22 measured heats of solution by 0.13 eV on average and up to 0.5, 32 changes of volume by 0.6 Å³ and up to 3.8, with transition metals' the worst, and 18 bindings with a vacancy by 0.07 eV and up to 0.2, and all three heats at saturation were 0.3 to 0.7 eV too high; no compound was checked."}, "notes": ["One atom of Ge took the place of one of Si or Mo in a supercell of 60 atoms that repeats every 10.1 Å, and the atoms were relaxed in the fixed cell. Each of two unlike sites was calculated.", "No site between the atoms was calculated. Each relaxation kept its starting symmetry, so a lower form with less would have been missed. Zero-point motion and the entropy of vibrations are left out."], "caution": "Some of these results are doubtful; see the notes after them.", "structure": {"cell": {"a": 3.202, "c": 7.819}, "sites": [["Mo", "2a", 0, 0, 0], ["Si", "4e", 0, 0, 0.3353]], "relaxed_in": "r²SCAN", "starting_structure": "a measured one from the Crystallography Open Database"}, "values": {"replaces": "Si", "heat_of_solution_from_its_element_eV": 0.15, "chemical_potential_of_the_replaced_atom_for_that_heat_from_its_element_eV": -0.55, "heat_of_solution_at_saturation_eV": 0.23, "change_of_volume_Å3_per_solute_atom": 2.5, "strongest_binding_with_a_neighbouring_vacancy_that_is_not_rare_at_that_chemical_potential_eV": null}, "ground_state": {"method": "r²SCAN", "program": "dft", "energy_above_hull_meV_per_atom": 0, "magnetic_order": "none"}, "notes_on_the_results": {"notes": ["With a vacancy of Si at 2.58 Å, a check fails. The electrons or holes that it frees crowd the bands of so small a supercell, which can make its energy far too high. So any figure below for the binding energy is only as calculated, and doesn't count as a value.", "Its heat of solution on Si is 0.15 eV, counted from Ge (space group Fd-3m). That is for the growth of the host that favours the solute most, with a chemical potential, counted from the element at 0 K, of −0.55 eV for Si, in equilibrium with solid Mo₅Si₃ from the Materials Project. It would be 5.24 eV on Mo, in the growth that favours each. So those differences aren't site preferences. In a growth in which the host is poorest in Si, the Ge prefers the site of Si to that of Mo by 6.20 eV. In a growth in which the host is poorest in Mo, the Ge prefers the site of Si to that of Mo by 4.54 eV. At saturation the heat on Si is 0.23 eV, with chemical potentials, counted from the elements at 0 K, of −0.08 eV for Ge and −0.55 eV for Si, in equilibrium with solid MoGeSi from Alexandria. That heat depends on how stable solid MoGeSi really is, for which only a predicted structure was used. The higher that is, the less dissolves.", "Relaxing moves the nearest atoms: 5 Si by 0.03 Å outwards on average; 5 Mo by 0.02 Å outwards on average. By the cell's stress and the host's bulk modulus, each atom of Ge would swell the crystal by 2.5 Å³, or 19% of a mean atom's volume. No moment was put on the solute.", "Its binding energy with a vacancy of Si at 2.58 Å is 0.23 eV, so they attract. There the Ge, which is on Si, moves 0.13 Å towards the empty site. With other neighbours it is 0.24 eV for Mo at 2.62 Å, 0.17 eV for Mo at 2.60 Å and 0.16 eV for Si at 2.63 Å. Each is counted from the solute and the vacancy in cells of their own, with every cell corrected for its strain. A lone vacancy takes 2.39 eV on Si and 3.61 eV on Mo, in the growth for which the heat of solution is given. A kind that takes over 0.3 eV more than the cheapest is rare, and its binding doesn't count.", "With the Ge on Mo, a check fails. The electrons or holes that it frees crowd the bands of so small a supercell, which can make its energy far too high. That bears on no value, but does on any figure above for that site or pair."]}, "run_times": {"this_property": ["Choice of a supercell: 4 s on 16 vCPUs (Intel Xeon).", "r²SCAN single point, 3 runs (3 atoms, 4,000 k-points): 35 to 55 s each on 4 vCPUs (Intel Xeon), summing to 2.4 min.", "r²SCAN single point, 16 runs: from 20 s (59 atoms, 3×3×3 k-mesh, spin-polarised) to 3.5 min (59 atoms, 200 k-points) on 16 vCPUs (AMD EPYC), summing to 22 min.", "r²SCAN relaxation in a fixed cell, 16 runs (3×3×3 k-mesh): from 15 s (60 atoms, 4 steps) to 82 s (59 atoms, 8 steps) on 16 vCPUs (AMD EPYC), summing to 9.4 min.", "Together these used 8.4 vCPU-hours.", "Its runs, timed or not, include those on the perfect crystal, but not any shared ones behind its elements' energies and its competing phases."]}}